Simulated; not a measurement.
{"formula": "LiUI4Cl2", "space_group": "C2", "property": "band gap", "method": {"name": "HSE06, without phonons or spin–orbit coupling", "program": "dft", "known_error": "We have no test on such magnets, and in our tests on four magnetic dioxides of actinides HSE06 missed the measured gap by 0.3 eV on average."}, "notes": ["Whether the gap is direct is judged in the zone of the magnetic cell, which is twice as large as the crystal's primitive cell and folds its bands.", "Spin–orbit coupling, which is left out, splits a partly filled f shell, and may change this gap markedly.", "The remaining notes are on the crystal's structure and ground state.", "A partly filled 5f shell has several states in r²SCAN, and a calculation can end in one that is up to 0.1 eV per atom above the lowest, with another gap and another ranking of the magnetic orders.", "The ground state's moments on uranium are the spins alone, without the orbital moments that spin–orbit coupling brings. The real moments on uranium, and their order, may be quite different, or they may vanish.", "r²SCAN puts the filled 5f levels of uranium too high and the empty ones too low, so the real gap may be much wider than r²SCAN's, as it was by 1.5 to 2 eV in our tests of three dioxides.", "r²SCAN+rVV10 can choose the wrong magnetic order, or give one to a crystal that really has none."], "caution": "The crystal's structure or ground state is in some doubt; see the notes after the results.", "structure": {"cell": {"a": 6.728, "b": 13.09, "c": 6.842, "beta": 104.86}, "sites": [["Li", "2a", 0, 0, 0], ["U", "2b", 0, 0.1022, 0.5], ["I", "4c", 0.2507, 0.9418, 0.7494], ["I", "4c", 0.2529, 0.2556, 0.7472], ["Cl", "4c", 0.2328, 0.0966, 0.2579]], "relaxed_in": "r²SCAN+rVV10", "starting_structure": "a calculated one, made by putting other elements into a structure from the Materials Project or the Crystallography Open Database and relaxing it with the learned potential PET-OMat"}, "values": {"band_gap_eV": 1.73, "gap_type": "indirect, but nearly direct", "least_direct_gap_eV": 1.75, "band_gap_with_spin_orbit_eV": null}, "ground_state": {"method": "r²SCAN+rVV10", "program": "dft", "energy_above_hull_meV_per_atom": 28, "band_gap_eV": 1.11, "band_gap_with_spin_orbit_eV": 1.01, "magnetic_order": "antiferromagnetic"}, "notes_on_the_results": {"notes": ["HSE06 with spin–orbit coupling isn't set up here for magnets. The change that the coupling makes in r²SCAN+rVV10 would leave a gap of 1.63 eV, but what it does to this partly filled shell there needn't hold in HSE06.", "The remaining notes are on the crystal's structure and ground state.", "The crystal's relaxation moved far from the starting structure."]}, "run_times": {"this_property": ["HSE06 single point with band energies, 2 runs (16 atoms, 12 k-points, bands at 7 k-points, spin-polarised): 7.6 to 26 min each on 16 vCPUs.", "PBEsol+U single point, 2 runs (16 atoms, 9 k-points, spin-polarised): 23 to 35 s each on 4 vCPUs (Intel Xeon).", "PBEsol+U single point (16 atoms, 9 k-points, spin-polarised): 20 s on 16 vCPUs (AMD EPYC).", "PBEsol+U search for the lowest filling of the orbitals (16 atoms, 9 k-points, spin-polarised, light settings): 3.9 min on 4 vCPUs (Intel Xeon).", "Together these used 9.4 vCPU-hours."]}}